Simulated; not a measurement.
{"formula": "LaAg5Te4", "space_group": "Immm", "property": "band gap under pressure", "method": {"name": "r²SCAN+rVV10, from cells of slightly less and more volume with the shape and atoms relaxed, at 0 K", "program": "dft", "known_error": "In our tests of r²SCAN on nine mostly stiff crystals without moments, the gap's dE/d ln V was on average 1.0 eV from the measured one and its dE/dP 7 meV per GPa, though a soft crystal's error per GPa can be many times that."}, "notes": ["The remaining notes are on the crystal's structure and ground state.", "The ground state's two gaps alone don't show whether spin–orbit coupling has inverted the bands.", "r²SCAN+rVV10 puts Cu's and Ag's filled d levels too high, so such a compound's gap is typically 0.6 to 1.1 eV too narrow, and can close."], "caution": "Some of these results are doubtful; see the notes after them.", "structure": {"cell": {"a": 4.549, "b": 8.395, "c": 14.483}, "sites": [["Ag", "2a", 0, 0, 0], ["Ag", "8l", 0, 0.19, 0.3138], ["La", "2d", 0.5, 0, 0.5], ["Te", "4h", 0, 0.2752, 0.5], ["Te", "4j", 0.5, 0, 0.2699]], "relaxed_in": "r²SCAN+rVV10", "starting_structure": "a calculated one from the Alexandria database"}, "values": {"gap_slope_with_pressure_meV_per_GPa": -14.6, "gap_slope_with_log_volume_eV": 0.63, "least_direct_gap_slope_with_log_volume_eV": 0.63, "hydrostatic_bulk_modulus_GPa": 42.9}, "ground_state": {"method": "r²SCAN+rVV10", "program": "dft", "energy_above_hull_meV_per_atom": 84, "band_gap_eV": 0.23, "band_gap_with_spin_orbit_eV": 0.13, "magnetic_order": "none"}, "notes_on_the_results": {"notes": ["With 1% less and more volume (steps of 0.01 in ln V), and the shape and atoms relaxed, the pressure changes by +0.44 and −0.42 GPa, which is a bulk modulus of 42.9 GPa. Each 1% of volume changes a by 0.25%, b by 0.07% and c by 0.69%.", "The r²SCAN+rVV10 gap changes by −6 meV when squeezed and by +7 meV when stretched, so dE/d ln V is 0.63 eV and dE/dP is −14.6 meV per GPa.", "The gap stays direct, so the least direct gap has nearly the same slope.", "In this method a strain lowers the structure's energy, so it is mechanically unstable, and these results are for it with its symmetry kept.", "A slope of under 1 eV in the volume is within the method's error, so even its sign is unsure.", "Spin–orbit coupling may invert the bands, and these values, which leave it out, could then be far off."]}, "run_times": {"this_property": ["r²SCAN+rVV10 relaxation in a fixed cell, 8 runs (10 atoms, 135 k-points): from 6 s (1 step) to 21 s (5 steps) on 16 vCPUs, summing to 1.7 min.", "r²SCAN+rVV10 single point with band energies, 3 runs (10 atoms, 96 k-points): from 9 s (bands at 77 k-points) to 11 s (bands at 108 k-points) on 16 vCPUs, summing to 30 s.", "Together these used 35 vCPU-minutes."]}}